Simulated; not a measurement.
{"formula": "BaIrIn3", "space_group": "Pnma", "property": "Mössbauer parameters", "of": {"nucleus": "193Ir"}, "method": {"name": "r²SCAN", "program": "dft", "known_error": "These runs use's own PAW data, which differ from the ground state's."}, "notes": ["Spin–orbit coupling is left out, which can move the gradients at and beside Ir and In. In our tests it moved some heavy elements' by next to nothing, and Bi's in Bi₂Se₃ by over half."], "structure": {"cell": {"a": 9.214, "b": 4.601, "c": 12.235}, "sites": [["Ba", "4c", 0.184, 0.25, 0.0011], ["Ir", "4c", 0.1067, 0.25, 0.3562], ["In", "4c", 0.0557, 0.25, 0.5785], ["In", "4c", 0.3616, 0.25, 0.7217], ["In", "4c", 0.3768, 0.25, 0.2743]], "relaxed_in": "r²SCAN", "starting_structure": "a calculated one from the Alexandria database"}, "values": {"sites": {"Ir": {"isomer_shift_mm_per_s": -0.38, "quadrupole_splitting_mm_per_s": -0.34, "Vzz_1e21_V_per_m2": -2.02, "asymmetry": 0.73, "Vzz_axis": "along a"}}}, "ground_state": {"method": "r²SCAN", "program": "dft", "energy_above_hull_meV_per_atom": 23, "magnetic_order": "none"}, "notes_on_the_results": {"notes": ["The parameters are for atoms at rest. Velocities are for the γ ray of 73 keV. The splitting has the sign of eQVzz, for the ground level's tabulated quadrupole moment Q of +751 mb (Stone, IAEA, INDC(NDS)-0833, 2021).", "At Ir, a coarser mesh of k-points changes the quadrupole splitting by 0.02 mm/s.", "By Löwdin's projections in the DFT code, Ir's d orbitals hold 8.21 electrons, and dxy + dx²−y² − (dxz + dyz)/2 − dz² is +0.05, with z along the axis of Vzz. These counts move charge from anions to cations, so they compare only between sites with like neighbours, and to about 0.03 electron. A positive imbalance makes Vzz more positive, but uneven p orbitals, which aren't counted, often outweigh it.", "The isomer shift is against Ir metal, from the density at the nucleus by a straight line that is fitted to the measured shifts of 7 sites. So few sites make the known error itself unsure, and five of them are complex ions, which we calculated in salts of our own choice."]}, "run_times": {"this_property": ["r²SCAN single point with electric field gradients (20 atoms, 396 k-points): 2.6 min on 4 vCPUs (Intel Xeon).", "r²SCAN single point with electric field gradients on a coarser k-mesh as a check (20 atoms, 168 k-points): 1.8 min on 4 vCPUs (Intel Xeon).", "r²SCAN single point (20 atoms, 168 k-points): 38 s on 16 vCPUs (AMD EPYC).", "Together these used 28 vCPU-minutes."]}}